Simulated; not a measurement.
{"formula": "Rb3K2NpS6", "space_group": "C2/m", "property": "Mössbauer parameters", "of": {"nucleus": "237Np"}, "method": {"name": "r²SCAN+rVV10", "program": "dft", "known_error": "In our tests its isomer shifts missed 6 measured ones by 6 mm/s on average, of a range of 92."}, "notes": ["The parameters are for atoms at rest. They are calculated with harder PAW data than usual. Velocities are for the γ ray of 59.54 keV. The coupling is eQVzz, for the ground level's tabulated quadrupole moment Q of +3886 mb (Stone, IAEA, INDC(NDS)-0833, 2021).", "The isomer shift is against NpAl₂, from the density at the nucleus by a straight line that is fitted to the measured shifts of 6 sites. So few sites, of which only one is in a metal, make the known error itself unsure. The one of Np(VI) was missed by 16 mm/s when it was left out of the fit. We haven't compared this nucleus's calculated couplings with measured ones.", "Spin–orbit coupling is left out, which can move the gradients at and beside Np. In our tests it moved some heavy elements' by next to nothing, and Bi's in Bi₂Se₃ by over half.", "The remaining notes are on the crystal's structure and ground state.", "With spin–orbit coupling a gap in r²SCAN+rVV10 is usually too narrow, so it needn't be nearer the real one than the gap without."], "caution": "The crystal's structure or ground state is in some doubt; see the notes after the results.", "structure": {"cell": {"a": 7.644, "b": 13.033, "c": 7.682, "beta": 109.12}, "sites": [["Rb", "2a", 0, 0, 0], ["Rb", "4g", 0, 0.3192, 0], ["K", "4h", 0, 0.164, 0.5], ["Np", "2d", 0, 0.5, 0.5], ["S", "4i", 0.3025, 0, 0.7039], ["S", "8j", 0.2022, 0.3632, 0.6982]], "relaxed_in": "r²SCAN+rVV10", "starting_structure": "a calculated one from the Alexandria database"}, "values": {"sites": {"Np": {"isomer_shift_mm_per_s": -48, "quadrupole_coupling_mm_per_s": null}}}, "ground_state": {"method": "r²SCAN+rVV10", "program": "dft", "energy_above_hull_meV_per_atom": 123, "magnetic_order": "none"}, "notes_on_the_results": {"notes": ["At Np the calculation gives a quadrupole coupling eQVzz of −5.20 mm/s, from Vzz = −2.66 at 64° to its shortest bond (to S) and η = 0.14, with Vzz in 10²¹ V/m².", "No quadrupole coupling is given as a value, since the f shell may be partly filled, and this calculation can't be relied on for which of its orbitals are filled.", "The remaining notes are on the crystal's structure and ground state.", "At its size, the gap in r²SCAN+rVV10 is typically 20 to 40% too narrow, by our tests, and can be under half the real one."]}, "run_times": {"this_property": ["r²SCAN+rVV10 single point with electric field gradients (12 atoms, 96 k-points, 800 eV cutoff): 1.9 min on 16 vCPUs (Intel Xeon)."]}}